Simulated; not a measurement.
{"formula": "Tl5CmS4", "space_group": "C2/m", "property": "relaxed structure and formation energy", "method": {"name": "r²SCAN+rVV10", "program": "dft", "known_error": "On compounds of Pa to Cm in our tests, with or without rVV10, it missed over 50 measured formation enthalpies by 0.07 to 0.08 eV per atom and 147 volumes by 2.2% on average."}, "notes": ["DFT took every step of the relaxation. No distortion of lower symmetry was looked for, except any that an order of spins or orbitals brings, so the crystal may be unstable against one.", "The values with spin–orbit coupling rest on a further run, with no atom moved and the spins started along c. All the others leave it out. With Pa to Cm we haven't tested the coupling's effect on the formation energy against measurement, and it can differ much between functionals and between programs.", "The hull is built from a list of measured and predicted phases of these elements, in the same method. Most of those were relaxed by a learned potential and then loosely by DFT, which in a few left the potential's cell as it was.", "In our tests the cohesive energies of Th to Cm missed by up to 1 eV per atom.", "Without spin–orbit coupling, which lowers free atoms of Tl, Pb, Bi and Po, the cohesive energy is too high.", "The density takes Cm's mass number as 247.", "A label such as Tl1 counts that element's sites, in the structure's order.", "Our list of phases has no other structure of this formula, so none was compared.", "Nearly all the compounds of Cm from which the hull is built are copies of like elements' compounds, so a missing competing phase is likelier than usual.", "Curium has no stable isotope, so this crystal is radioactive.", "Its gap is called direct or indirect in the zone of the magnetic cell, which is twice as large as the crystal's primitive cell and folds its bands.", "Without spin–orbit coupling, a narrow gap in r²SCAN+rVV10 of a compound of Sb, Te, Hg or Tl can be too wide as well as too narrow.", "With spin–orbit coupling a gap in r²SCAN+rVV10 is usually too narrow, so it needn't be nearer the real one than the gap without.", "r²SCAN+rVV10 can choose the wrong magnetic order, or give one to a crystal that really has none."], "values": {"formation_energy_eV_per_atom": -0.884, "energy_above_hull_meV_per_atom": 17, "cohesive_energy_eV_per_atom": 3.7, "band_gap_eV": 0.71, "gap_is_direct": false, "least_direct_gap_eV": 0.81, "density_g_per_cm3": 8.1, "volume_Å3_per_atom": 28.65, "magnetic_order": "antiferromagnetic", "kind_of_order_is_decided_in_this_method": true, "net_moment_μB_per_formula_unit": 0.0, "formation_energy_with_spin_orbit_eV_per_atom": -0.819, "band_gap_with_spin_orbit_eV": 0.6, "dimensions_of_bonding": 3, "is_polar": false, "nearest_neighbours_Å": {"Cm–S": 2.8, "Tl–S": 2.81}, "neighbours": {"Tl1": "4 S at 3.17 Å and 4 Tl at 3.58 Å", "Tl2": "3 S (1 at 2.81 and 2 at 2.94 Å) and 4 Tl (2 at 3.67 and 2 at 3.72 Å)", "Tl3": "4 S (2 at 2.87, 1 at 3.11 and 1 at 3.27 Å) and 4 Tl (2 at 3.58 and 2 at 3.72 Å)", "Cm": "6 S at 2.80 Å [CmS₆ octahedron, angles 86 to 94°]", "S1": "1 Cm at 2.80 Å and 5 Tl (2 at 2.87, 2 at 2.94 and 1 at 3.11 Å)", "S2": "2 Cm at 2.80 Å and 4 Tl (1 at 2.81, 2 at 3.17 and 1 at 3.27 Å)"}, "lowest_mixture_of_other_formulas": [{"formula": "Tl3CmS3", "space_group": "P2_1/m", "share_of_atoms": 0.7, "formation_energy_eV_per_atom": -1.107, "structure_is_by_analogy": true}, {"formula": "Tl2S", "space_group": "P3", "share_of_atoms": 0.3, "formation_energy_eV_per_atom": -0.418, "structure_is_from": "the Materials Project"}], "energy_above_that_mixture_meV_per_atom": 17}, "structure": {"cell": {"a": 18.046, "b": 4.113, "c": 8.326, "beta": 111.96}, "sites": [["Tl", "2a", 0, 0, 0], ["Tl", "4i", 0.3029, 0, 0.1913], ["Tl", "4i", 0.346, 0, 0.7086], ["Cm", "2c", 0, 0, 0.5], ["S", "4i", 0.1607, 0, 0.5368], ["S", "4i", 0.4669, 0, 0.2544]], "relaxed_in": "r²SCAN+rVV10", "before_relaxation": {"source": "a guess, made by putting other elements into another crystal's structure, with its cell estimated from like compounds, by learned potentials and a fit to DFT's volumes", "space_group": "C2/m", "cell": {"a": 18.42, "b": 4.111, "c": 8.452, "beta": 109.53}, "sites": [["Tl", "2a", 0, 0, 0], ["Tl", "4i", 0.3139, 0, 0.1931], ["Tl", "4i", 0.3429, 0, 0.6906], ["Cm", "2c", 0, 0, 0.5], ["S", "4i", 0.1595, 0, 0.5471], ["S", "4i", 0.4751, 0, 0.2597]]}}, "notes_on_the_results": {"notes": ["Through its 4 S, Tl1 shares edges with 2 Tl and 2 Cm, and corners with 8 Tl (Tl–S–Tl 67 to 109°) and 4 Cm. Through its 3 S, Tl2 shares edges with 1 Tl and 2 Cm, and corners with 9 Tl (Tl–S–Tl 76 to 175°). Through its 4 S, Tl3 shares edges with 3 Tl and 2 Cm, and corners with 9 Tl (Tl–S–Tl 67 to 175°) and 1 Cm. Through its 6 S, Cm shares edges with 10 Tl and 2 Cm, and corners with 6 Tl.", "The formation energy is relative to hcp Tl, antiferromagnetic distorted double hcp Cm and orthorhombic S₈.", "The relaxed crystal is itself among the listed phases, one built by analogy with a form of Tl₅NdS₄.", "Spin–orbit coupling changes the gap by at most a third, and on average narrows the direct gaps by under a third of the least one, so the bands are taken not to be inverted by it."]}, "run_times": {"relaxation_and_ground_state": ["r²SCAN+rVV10 single point (10 atoms, 36 k-points, spin-polarised): 58 s on 4 vCPUs (Intel Xeon).", "r²SCAN+rVV10 single point, 9 runs (spin-polarised): from 12 s (10 atoms, 80 k-points, light settings) to 48 s (20 atoms, 40 k-points, light settings) on 16 vCPUs (Intel Xeon), summing to 4.6 min.", "r²SCAN+rVV10 relaxation, 5 runs (spin-polarised): from 38 s (10 atoms, 135 k-points, 2 steps) to 3.3 min (20 atoms, 80 k-points, 4 steps) on 16 vCPUs (Intel Xeon), summing to 9.7 min.", "r²SCAN+rVV10 single point with band energies, 4 runs (20 atoms, spin-polarised): from 59 s (3×3×3 k-mesh, bands at 14 k-points) to 3.4 min (80 k-points, bands at 155 k-points) on 16 vCPUs (Intel Xeon), summing to 7.9 min.", "r²SCAN+rVV10+SOC single point with band energies, 2 runs (20 atoms, 3×3×3 k-mesh): 7.0 min (bands at 14 k-points) and 70 min (with a search for the band edges over many further k-points) on 16 vCPUs (Intel Xeon).", "Together these used 27 vCPU-hours."]}}